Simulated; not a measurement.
{"formula": "YRu2GaC", "space_group": "Cmcm", "property": "magnetic moments under pressure", "method": {"name": "r²SCAN, from cells of slightly less and more volume with the shape and atoms relaxed, at 0 K", "program": "dft", "known_error": "In our tests of r²SCAN on three strongly magnetic metals, the net moment's fall with pressure was within 12% of the measured one in two of them, but three times too small in YFe₂, and in 29 crystals whose d ln m/d ln V was 1 or more, another meta-GGA found no magnetic order in half, and typically differed by a factor of two in the rest."}, "caution": "The crystal's structure or ground state is in some doubt; see the notes after the results.", "structure": {"cell": {"a": 3.898, "b": 11.02, "c": 7.282}, "sites": [["Y", "4c", 0, 0.4541, 0.25], ["Ru", "8f", 0, 0.163, 0.0565], ["Ga", "4c", 0, 0.7306, 0.25], ["C", "4a", 0, 0, 0]], "relaxed_in": "r²SCAN", "starting_structure": "a calculated one, made by putting other elements into a structure from the Materials Project or the Crystallography Open Database and relaxing it with the learned potential PET-OMat"}, "values": {"log_moment_slope_with_log_volume": 2.58, "hydrostatic_bulk_modulus_GPa": 167}, "ground_state": {"method": "r²SCAN", "program": "dft", "energy_above_hull_meV_per_atom": 0, "magnetic_order": "ferromagnetic", "kind_of_order_is_decided_in_this_method": false}, "notes_on_the_results": {"notes": ["With 2% less and more volume (steps of 0.02 in ln V), and the shape and atoms relaxed, in the same magnetic order, the pressure changes by +3.51 and −3.19 GPa, which is a bulk modulus of 167 GPa. Each 1% of volume changes a by 0.44%, b by 0.27% and c by 0.29%.", "The integral of the spin density's size, which is 0.08 μB per atom, changes by −6.03% when squeezed and by +4.30% when stretched, so d ln m/d ln V is 2.58. The net moment changes by −0.020 and +0.014 μB per formula unit.", "The remaining notes are on the crystal's structure and ground state.", "The magnetic order is undecided, since the lowest states are too close to rank with confidence. DFT often gives a metal weak moments that the real one lacks, so this one's may not be real."]}, "run_times": {"this_property": ["r²SCAN relaxation in a fixed cell, 6 runs (10 atoms, 540 k-points, spin-polarised): from 24 s (2 steps) to 44 s (5 steps) on 16 vCPUs (AMD EPYC), summing to 3.2 min."]}}